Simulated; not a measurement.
{"formula": "Ca2PdAl12", "space_group": "P4/nbm", "property": "optical response and colour of a metal", "method": {"name": "r²SCAN", "program": "dft", "known_error": "In our tests on 21 metals, its reflectance near 633 nm missed the measured one by 4 percentage points in the median, but by 19 to 28 in copper, TiN and AuAl₂, and in an earlier test by 38 in VN."}, "notes": ["The spectrum is that of independent particles, without local fields or spin–orbit coupling. The free electrons' damping isn't calculated, but taken as 0.1 eV. The transitions between bands are smeared by 0.1 eV, and their lifetimes, which would smooth peaks and dips, are left out.", "A reflectance is a flat surface's at normal incidence, and the colour is that of its mirror reflection in daylight. They and ε are means over polarisations. The film is free-standing and has that mean ε, and the sunlight is AM1.5G. The sphere is far smaller than the wavelength, and a value for a range is a mean over photon energy. The dip is the lowest clear local minimum from 390 to 750 nm, and its place is only rough.", "The lowest plasmon is taken as the first energy at which ε₁ rises through zero with an ε₂ under 2, or under 5 if that zero is sharp. The strongest peak of energy loss can lie far higher. Over 8 eV ε₁ often grazes zero, so the plasmon can be many eV wide, and another zero could have counted. Its energy hasn't been tested against measurement."], "structure": {"origin_choice": 2, "cell": {"a": 5.987, "c": 16.435}, "sites": [["Ca", "4h", 0.75, 0.25, 0.2493], ["Pd", "2c", 0.75, 0.25, 0], ["Al", "4g", 0.25, 0.25, 0.185], ["Al", "4g", 0.25, 0.25, 0.3409], ["Al", "8m", -0.0001, 0.0001, 0.0865], ["Al", "8m", 0.0776, 0.9224, 0.4316]], "relaxed_in": "r²SCAN", "starting_structure": "a calculated one from the Alexandria database"}, "values": {"unscreened_plasma_energy_of_free_electrons_eV": 4.34, "least_unscreened_plasma_energy_over_polarisations_eV": 2.63, "polarisation_of_plasmon_and_onset": "across c", "lowest_plasmon_eV": 14.3, "interband_onset_eV": null, "reflectance_percent": {"450 nm": 66, "550 nm": 62, "633 nm": 59, "650 nm": 58}, "permittivity_at_633_nm": {"ε1": 1.5, "ε2": 27}, "dip_in_reflectance": {"wavelength_nm": 670, "reflectance_percent": 58}, "interband_ε2": {"0.5 eV": 83, "0.75 eV": 49, "1 eV": 37, "1.25 eV": 30, "1.5 eV": 26, "2 eV": 28, "3 eV": 20, "5 eV": 3.8}, "colour_CIELAB": {"L*": 83, "a*": -1, "b*": -4, "C*": 4}, "sunlight_absorbed_by_an_opaque_piece_percent": 34, "daylight_through_a_10_nm_film_percent": 14, "width_of_hyperbolic_range_eV": 0.0, "absorption_of_a_small_sphere_in_water_um2_per_um3": {"400 to 700 nm": 9.4, "700 to 1350 nm": 4.3}, "mean_interband_ε2_from_800_to_2500_nm": 41}, "ground_state": {"method": "r²SCAN", "program": "dft", "energy_above_hull_meV_per_atom": 39, "magnetic_order": "none"}, "notes_on_the_results": {"notes": ["The free electrons' plasma energy is 4.34 eV (5.0 across c and 2.6 along c). The plasmon is given for light polarised across c, where the crystal conducts best. With the transitions between bands, the lowest plasmon lies at 14.30 eV, where that polarisation's ε₁ rises through zero and ε₂, with the free electrons' part, is 0.22.", "For light polarised across c, the ε₂ of the transitions between bands is already over 1 at 0.3 eV, the lowest energy that is looked at, so no onset is given. A clear window, in which it stays under 1 just above the plasmon, is looked for only where the plasmon lies under 5 eV.", "At 633 nm, by axis, ε is −2.6 + 26i across c and 9.8 + 31i along c. Depending on the polarisation, it reflects 60% across c and 57% along c, a contrast of 3 points.", "The absorption of a small sphere of it in water has no strong, clear peak between 0.5 and 5 eV, but rises to 92 μm² per μm³ by 5 eV. The sphere's plasmon needs ε₁ near −3.5 and a small ε₂.", "From 0.79 eV to 2.52 eV, ε₁ is negative for one polarisation and positive for another. But to count as hyperbolic it has to be larger in size than ε₂ in both, and no such range is 0.05 eV wide. Within that stretch it comes nearest at 1.32 eV, where ε is −20 + 31i across c and 13 + 27i along c."]}, "run_times": {"this_property": ["r²SCAN single point with independent-particle optics (30 atoms, 100 k-points, 50-point k-mesh for the optics, 276 bands, k·p interpolation between the k-points): 55 s on 16 vCPUs (AMD EPYC)."]}}